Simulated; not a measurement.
{"formula": "Fe3Ni20B6", "space_group": "Fm-3m", "property": "Bader charges", "method": {"name": "r²SCAN, with Bader's analysis of the density", "program": "our DFT code", "known_error": "In our tests on over 100 crystals, our DFT code's and VASP's mean charges of an element differed by 0.01 e in the median, and by about 0.3 e at most, in perchlorates, where our DFT code's match a calculation with all the electrons."}, "notes": ["A Bader charge is not an oxidation state: in a salt it's usually smaller, and in an alloy it also counts how the atoms share the space.", "Our own script averages the atoms' charges, and gives any maximum of the density on a bond between two like atoms of a non-metal or metalloid to those atoms.", "Electrons between the atoms, as in an electride, count as an atom's unless the density has a maximum there.", "The remaining notes are on the crystal's structure and ground state.", "r²SCAN can give a metal moments that are too large, or that the real one lacks, and can choose the wrong order."], "values": {"mean_charges_e": {"Fe": 0.69, "Ni": -0.02, "B": -0.3}, "mean_basin_volumes_Å3": {"Fe": 10.4, "Ni": 10.3, "B": 7.1}}, "structure": {"cell": {"a": 10.371}, "sites": [["Fe", "4a", 0, 0, 0], ["Fe", "8c", 0.25, 0.25, 0.25], ["Ni", "32f", 0.382, 0.382, 0.382], ["Ni", "48h", 0, 0.1694, 0.1694], ["B", "24e", 0.2724, 0, 0]], "relaxed_in": "r²SCAN", "starting_structure": "a calculated one from the Materials Project"}, "ground_state": {"method": "r²SCAN", "program": "our DFT code", "energy_above_hull_meV_per_atom": 0, "magnetic_order": "ferromagnetic"}, "run_times": {"this_property": ["Our DFT code, r²SCAN single point with Bader charges (29 atoms, 8×8×8 k-mesh, spin-polarised): 95 s on 16 vCPUs (AMD EPYC)."]}}